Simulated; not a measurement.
{"formula": "Ca2TaVO6", "space_group": "P-1", "property": "altermagnetism and spin splitting", "method": {"name": "r²SCAN+U (U = 1 eV on V)", "program": "dft", "known_error": "Its classing of a given order agreed with a second analysis for all 137 antiferromagnets in our tests, so it is as sure as the calculated order and structure."}, "notes": ["The values leave out spin–orbit coupling.", "The remaining notes are on the crystal's structure and ground state.", "In our tests on oxides, the gap in r²SCAN with a U missed measured ones by 0.5 eV on average, and was about as often too wide as too narrow.", "r²SCAN+U can choose the wrong magnetic order, or give one to a crystal that really has none.", "With a U, an order of the d orbitals can distort a crystal far more than it really does."], "values": {"is_altermagnet": false, "largest_spin_moment_within_a_sphere_μB": 1.49}, "structure": {"cell": {"a": 5.449, "b": 5.453, "c": 5.509, "alpha": 119.53, "beta": 119.31, "gamma": 90.35}, "sites": [["Ca", "2i", 0.2519, 0.7328, 0.4854], ["Ta", "1a", 0, 0, 0], ["V", "1e", 0.5, 0.5, 0], ["O", "2i", 0.1958, 0.6954, 0.0007], ["O", "2i", 0.2561, 0.1543, 0.9116], ["O", "2i", 0.2954, 0.2928, 0.4897]], "relaxed_in": "r²SCAN+U (U = 1 eV on V)", "starting_structure": "a calculated one from the Alexandria database"}, "ground_state": {"method": "r²SCAN+U", "program": "dft", "energy_above_hull_meV_per_atom": 17, "magnetic_order": "antiferromagnetic"}, "notes_on_the_results": {"notes": ["In the calculated order, spins are parallel out to 5.45 Å, and opposed in all of the V–V pairs at 5.51 Å and in all at 5.54 Å. The real crystal's pattern can be another.", "It isn't an altermagnet, since a translation takes one spin's atoms to the other's, which makes the two spins' bands the same at every k-point. None of the orders that were searched is one.", "The remaining notes are on the crystal's structure and ground state.", "The crystal's relaxation began in space group C2/m with 10 atoms in the primitive cell, and didn't keep that symmetry.", "The crystal lies 17 meV per atom above another structure of this formula, one from Alexandria in space group P2_1/c."]}}